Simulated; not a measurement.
{"formula": "Tl4PbPu3O12", "space_group": "Im-3m", "property": "band gap", "method": {"name": "HSE06, without phonons or spin–orbit coupling", "program": "dft", "known_error": "We have no test on such magnets, and in our tests on four magnetic dioxides of actinides HSE06 missed the measured gap by 0.3 eV on average."}, "notes": ["Whether the gap is direct is left open, since the calculated cell is nearly 4 copies of a smaller one, whose bands it folds together.", "Spin–orbit coupling, which is left out, may narrow this gap.", "In our tests on 186 insulators with lead, it took 0.3 eV off the gap in the median, and up to 1.4.", "HSE06 with spin–orbit coupling isn't set up here for magnets.", "The remaining notes are on the crystal's structure and ground state.", "A partly filled 5f shell has several states in r²SCAN, and a calculation can end in one that is up to 0.1 eV per atom above the lowest, with another gap and another ranking of the magnetic orders.", "r²SCAN puts the filled 5f levels of plutonium too high and the empty ones too low, so the real gap may be much wider than r²SCAN's, as it was by 1.5 to 2 eV in our tests of three dioxides.", "The ground state's two gaps alone don't show whether spin–orbit coupling has inverted the bands.", "r²SCAN can choose the wrong magnetic order, or give one to a crystal that really has none."], "caution": "The crystal's structure or ground state is in some doubt; see the notes after the results.", "structure": {"cell": {"a": 8.699}, "sites": [["Tl", "8c", 0.25, 0.25, 0.25], ["Pb", "2a", 0, 0, 0], ["Pu", "6b", 0, 0.5, 0.5], ["O", "12d", 0.25, 0, 0.5], ["O", "12e", 0.2822, 0, 0]], "relaxed_in": "r²SCAN", "starting_structure": "a calculated one from the Alexandria database"}, "values": {"band_gap_eV": 2.02, "gap_type": null, "least_direct_gap_eV": null, "band_gap_with_spin_orbit_eV": null}, "ground_state": {"method": "r²SCAN", "program": "dft", "energy_above_hull_meV_per_atom": 92, "band_gap_eV": 0.43, "band_gap_with_spin_orbit_eV": 0.18, "magnetic_order": "ferromagnetic"}, "notes_on_the_results": {"notes": ["The remaining notes are on the crystal's structure and ground state.", "The ground state's moments on plutonium are the spins alone, without the orbital moments that spin–orbit coupling brings. The real moments on plutonium, and their order, may be quite different, or they may vanish."]}, "run_times": {"this_property": ["HSE06 single point with band energies, 2 runs (20 atoms, 3×3×3 k-mesh, bands at 5 k-points, spin-polarised): 2.9 to 3.4 min each on 16 vCPUs (Intel Xeon).", "PBEsol+U single point, 2 runs (20 atoms, 2×2×2 k-mesh, spin-polarised): 18 to 20 s each on 4 vCPUs (Intel Xeon).", "PBEsol+U search for the lowest filling of the orbitals (20 atoms, 2×2×2 k-mesh, spin-polarised, light settings): 5.5 min on 4 vCPUs (Intel Xeon).", "Together these used 2.1 vCPU-hours."]}}